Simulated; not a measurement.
{"formula": "C4H4Br2O4", "space_group": "P2_1/c", "property": "Bader charges", "method": {"name": "r²SCAN+rVV10, with Bader's analysis of the density", "program": "our DFT code", "known_error": "In our tests on over 100 crystals, our DFT code's and VASP's mean charges of an element differed by 0.01 e in the median, and by about 0.3 e at most, in perchlorates, where our DFT code's match a calculation with all the electrons."}, "notes": ["Sites are numbered by element in the order of the structure's list, and are given only where an element's atoms differ by 0.05 e or more.", "A Bader charge is not an oxidation state: in a salt it's usually smaller, and in an alloy it also counts how the atoms share the space.", "Our own script averages the atoms' charges, and gives any maximum of the density on a bond between two like atoms of a non-metal or metalloid to those atoms.", "The remaining notes are on the crystal's structure and ground state.", "In a crystal of molecules, the gap in r²SCAN+rVV10 was typically 35 to 45% narrower than by G₀W₀ in our tests."], "values": {"mean_charges_e": {"C": 0.87, "H": 0.4, "O": -1.23, "Br": -0.08}, "charges_of_unlike_sites_e": {"C1": 1.74, "C2": 1.73, "C3": 0.0, "C4": 0.0, "H1": 0.67, "H2": 0.66, "H3": 0.14, "H4": 0.14}, "mean_basin_volumes_Å3": {"C": 5.9, "H": 3.5, "O": 15.8, "Br": 36.4}}, "structure": {"cell": {"a": 12.589, "b": 5.967, "c": 10.054, "beta": 112.01}, "sites": [["C", "4e", 0.1407, 0.1344, 0.3138], ["C", "4e", 0.1473, 0.6308, 0.5792], ["C", "4e", 0.252, 0.0256, 0.323], ["C", "4e", 0.2543, 0.5108, 0.6755], ["H", "4e", 0.0429, 0.168, 0.4186], ["H", "4e", 0.0559, 0.6811, 0.3818], ["H", "4e", 0.2652, 0.1444, 0.1252], ["H", "4e", 0.2661, 0.6281, 0.8855], ["O", "4e", 0.0806, 0.2396, 0.2078], ["O", "4e", 0.0868, 0.734, 0.6287], ["O", "4e", 0.1182, 0.0997, 0.429], ["O", "4e", 0.129, 0.607, 0.4431], ["Br", "4e", 0.3747, 0.2298, 0.4343], ["Br", "4e", 0.3841, 0.701, 0.6858]], "relaxed_in": "r²SCAN+rVV10", "starting_structure": "a measured one from the Crystallography Open Database"}, "ground_state": {"method": "r²SCAN+rVV10", "program": "our DFT code", "energy_above_hull_meV_per_atom": 145, "magnetic_order": "none"}, "notes_on_the_results": {"notes": ["The remaining notes are on the crystal's structure and ground state.", "Its volume ends 6% smaller than in the measured structure from which it began. The calculation leaves out thermal and zero-point expansion.", "Another structure of this formula, a measured one (COD 2207889) in space group C2/c, lies 12 meV per atom below the crystal."]}, "run_times": {"this_property": ["Our DFT code, r²SCAN+rVV10 single point with Bader charges (56 atoms, 60 k-points): 66 s on 16 vCPUs (Intel Xeon)."]}}